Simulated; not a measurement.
{"material": "CuPd(110) on HfO₂(001) (baddeleyite structure)", "family": "metal films on oxides and halides", "design": {"metal": "CuPd(110)", "substrate": "HfO2(001)"}, "interface": "CuPd(110) on HfO₂(001) (baddeleyite structure)", "metal_structure": "caesium chloride", "model": "A clean film on a clean face, at 0 K. It is strained to a common cell with at least six of its atoms to a layer, and never to a smaller one or a multiple of that, even where the two lattices match, so it usually meets the face at many different sites. The work of adhesion is the work to part them, or twice the metal's surface energy if that is less. The contact angle follows from it by the Young–Dupré equation.", "method": "r²SCAN+rVV10 with PAW at 450 eV, in the DFT code. The learned potential PET-MAD searched for the face's reconstruction and the film's placing, and DFT relaxed the lowest that it found, with the ceramic's lower half held and the film's outer layers rigid. There is no dipole correction. Each material's crystal and surface energy, and an insulator's band edges, were calculated once beforehand, and aren't among this design's timed runs.", "check_against_measurements": {"summary": "The work of adhesion was compared with published wetting, mostly read at second hand (Harding 1970, Ogino 1973, Li 1992, Gladkikh 2015, and others). Nearly all is of liquid drops, whose works were divided by 0.78, the median ratio of the liquids' measured tensions to the calculated surface energies. On 46 pairs, changes were 0.73 J/m² off, against 0.84 for predicting none, but changes of substrate alone were no better than predicting none, and Fe, Co and Ni on silica came out about 1 J/m² too low. So the least change is supported only for a change of metal. A single contact angle, fitted to all pairs, does better, at 0.60. Pairs that reacted in the laboratory were left out, though some are allowed here, such as Ti on MgO. The angle was not scored, and the height and the barrier are unchecked. Three pairs that were found later, on Y₂O₃ and BaTiO₃, were missed by 0.4 to 0.6 J/m², and leave those figures nearly as they are. Only 16 of the listed crystals were compared, so the rest are unchecked, as are films of Sb, Bi and compounds.", "properties": {"work of adhesion": {"bar": "missed, with an error in a change of 0.73 J/m² where at most 0.45 was allowed, and 73% of signs right where 80% were needed", "least_change_taken_as_resolved": "0.8 J/m²"}}, "failed": {"a work of adhesion's change between two substrates": "an error in a change of 0.68 J/m², against a bar of 0.45 and 0.60 for predicting no change"}}, "known_limit": "The work to part is the strained film's, while the metal's surface energy is the unstrained one. The contact angle, the cap on the work of adhesion and any interface energy therefore mix the two, and may be biased where the strain changes the film's area by over 5%, as it does in this cell. The size of that bias wasn't calculated.", "warnings": ["The film is perfectly ordered, and none of its elements is let gather at a face. Its contact angle is only formal."], "work_of_adhesion_J_per_m2": 1.44, "work_to_part_J_per_m2": 1.44, "work_to_part_before_sides_relax_J_per_m2": 1.68, "work_to_part_by_PET_MAD_J_per_m2": 1.03, "given_back_as_sides_relax_J_per_m2": {"film": 0.08, "ceramic": 0.16}, "contact_angle_degrees": 105, "metal_surface_energy_J_per_m2": 1.95, "ceramic_surface_energy_mean_of_both_faces_J_per_m2": 2.01, "first_layer_above_highest_ceramic_atom_angstrom": 1.68, "first_layer_to_nearest_ceramic_atom": {"Cu–O": {"least_angstrom": 1.89, "mean_angstrom": 2.15, "film_atoms": 6, "film_atoms_near_the_least": 4, "near_means_within_angstrom": 0.35}, "Cu–Hf": {"least_angstrom": 2.79, "mean_angstrom": 3.07, "film_atoms": 6, "film_atoms_near_the_least": 4, "near_means_within_angstrom": 0.35}, "Pd–O": {"least_angstrom": 2.16, "mean_angstrom": 2.58, "film_atoms": 6, "film_atoms_near_the_least": 3, "near_means_within_angstrom": 0.35}, "Pd–Hf": {"least_angstrom": 2.72, "mean_angstrom": 3.06, "film_atoms": 6, "film_atoms_near_the_least": 3, "near_means_within_angstrom": 0.35}}, "in_the_top_angstrom_of_a_cell_of_the_bare_face": "2 O and 1 Hf", "area_angstrom2": 79.2, "film_principal_strains": [0.0514, 0.0091], "angle_as_laid_between_film_shortest_in_plane_bond_and_face_shortest_repeat_degrees": 18.7, "k_mesh": [5, 2, 1], "electron_barrier_with_HSE06_edges_eV": 1.95, "ceramic_HSE06_gap_on_its_mesh_eV": 5.71, "barrier_range_over_the_middle_atoms_eV": 0.54, "barrier_definition": "The bulk's HSE06 conduction edge, lined up on the electrostatic potential at the slab's middle atoms, less the slab's r²SCAN+rVV10 Fermi level. The range is the span of those atoms' line-ups. That span is between single sites of a thin, relaxed slab, and isn't the mean's error. In 173 test designs the innermost atoms alone moved the mean by at most about 0.25 eV.", "bulk_HSE06_and_r2SCAN_edges_seconds_on_16_CPUs": 60, "crystals": ["HfO₂ is indexed in P21/c, with a = 5.092 Å, b = 5.184 Å, c = 5.259 Å, β = 99.3°, as DFT relaxed it.", "CuPd is indexed in Pm-3m, with a = 2.966 Å, as DFT relaxed it. It started from the Crystallography Open Database's entry 9008813, which PET-MAD relaxed first."], "structure_relaxed_by_PET_MAD": {"cell_angstrom": [[0.0, 5.184, 0.0], [-15.277, 0.0, 0.0], [0.0, 0.0, 28.972]], "elements": ["O", "O", "O", "O", "O", "O", "Hf", "Hf", "Hf", "Hf", "Hf", "Hf", "O", "O", "O", "O", "O", "O", "O", "O", "O", "O", "O", "O", "Hf", "Hf", "Hf", "Hf", "Hf", "Hf", "O", "O", "O", "O", "O", "O", "O", "O", "O", "O", "O", "O", "Hf", "Hf", "Hf", "Hf", "Hf", "Hf", "O", "O", "O", "O", "O", "O", "O", "O", "O", "O", "O", "O", "Hf", "Hf", "Hf", "Hf", "Hf", "Hf", "O", "O", "O", "O", "O", "O", "Pd", "Pd", "Pd", "Pd", "Pd", "Pd", "Cu", "Cu", "Cu", "Cu", "Cu", "Cu", "Pd", "Pd", "Pd", "Pd", "Pd", "Pd", "Cu", "Cu", "Cu", "Cu", "Cu", "Cu", "Pd", "Pd", "Pd", "Pd", "Pd", "Pd", "Cu", "Cu", "Cu", "Cu", "Cu", "Cu", "Pd", "Pd", "Pd", "Pd", "Pd", "Pd", "Cu", "Cu", "Cu", "Cu", "Cu", "Cu"], "positions_angstrom": [[-8.697, 1.514, 5.5], [-3.605, 1.514, 5.5], [-13.789, 1.514, 5.5], [-6.39, 4.166, 5.854], [-1.298, 4.166, 5.854], [-11.482, 4.166, 5.854], [-9.917, 0.239, 6.414], [-4.824, 0.239, 6.414], [-15.009, 0.239, 6.414], [-7.562, 2.762, 6.657], [-2.47, 2.762, 6.657], [-12.654, 2.762, 6.657], [-6.056, 1.546, 7.155], [-0.964, 1.546, 7.155], [-11.149, 1.546, 7.155], [-9.146, 3.871, 7.583], [-4.054, 3.871, 7.583], [-14.238, 3.871, 7.583], [-8.776, 1.202, 8.057], [-3.684, 1.202, 8.057], [-13.869, 1.202, 8.057], [-6.828, 3.508, 8.587], [-1.736, 3.508, 8.587], [-11.92, 3.508, 8.587], [-5.155, 2.372, 8.974], [-0.063, 2.372, 8.974], [-10.248, 2.372, 8.974], [-8.012, 4.947, 9.362], [-2.92, 4.947, 9.362], [-13.104, 4.947, 9.362], [-6.357, 0.927, 9.732], [-1.264, 0.927, 9.732], [-11.449, 0.927, 9.732], [-9.597, 3.844, 10.377], [-4.505, 3.844, 10.377], [-14.69, 3.844, 10.377], [-9.129, 1.321, 10.706], [-4.032, 1.323, 10.706], [-14.216, 1.323, 10.709], [-7.239, 4.229, 11.238], [-2.161, 4.249, 11.241], [-12.329, 4.232, 11.225], [-5.59, 0.206, 11.614], [-0.512, 0.224, 11.612], [-10.698, 0.221, 11.607], [-8.458, 2.821, 12.004], [-3.367, 2.82, 12.012], [-13.559, 2.832, 12.006], [-6.804, 1.627, 12.418], [-1.673, 1.685, 12.407], [-11.883, 1.654, 12.435], [-9.941, 3.972, 12.944], [-4.887, 3.926, 12.969], [-15.039, 3.974, 12.938], [-9.526, 1.323, 13.449], [-4.448, 1.263, 13.425], [-14.607, 1.337, 13.461], [-7.595, 3.6, 13.878], [-2.498, 3.635, 13.85], [-12.65, 3.686, 13.83], [-6.041, 2.387, 14.259], [-0.94, 2.444, 14.278], [-11.118, 2.458, 14.265], [-8.772, 5.0, 14.625], [-3.691, 4.966, 14.662], [-13.833, 5.019, 14.64], [-7.085, 0.904, 15.158], [-2.064, 0.978, 15.059], [-12.248, 1.095, 15.203], [-4.875, 3.469, 15.522], [-15.218, 3.794, 15.441], [-10.1, 3.74, 15.478], [-12.446, 4.405, 17.28], [-24.994, 6.49, 17.264], [-14.846, 2.838, 17.3], [-19.881, 4.907, 17.307], [-17.386, 6.403, 17.217], [-22.533, 3.131, 17.338], [-14.856, 5.479, 17.341], [-12.355, 6.954, 17.112], [-17.404, 3.802, 17.336], [-22.457, 5.73, 17.13], [-19.938, 7.459, 17.179], [-25.051, 3.917, 17.346], [-13.633, 6.541, 19.316], [-11.156, 2.924, 19.276], [-16.22, 4.785, 19.372], [-21.259, 6.554, 19.273], [-18.76, 3.094, 19.346], [-23.777, 4.862, 19.286], [-13.701, 3.945, 19.362], [-11.098, 5.526, 19.239], [-16.235, 7.368, 19.308], [-21.272, 3.971, 19.329], [-18.709, 5.725, 19.328], [-23.842, 7.45, 19.329], [-12.372, 4.79, 21.374], [-25.103, 6.518, 21.374], [-14.918, 3.062, 21.374], [-20.011, 4.79, 21.374], [-17.465, 6.518, 21.374], [-22.557, 3.062, 21.374], [-14.918, 5.654, 21.374], [-12.372, 7.382, 21.374], [-17.464, 3.926, 21.374], [-22.557, 5.654, 21.374], [-20.011, 7.382, 21.374], [-25.103, 3.926, 21.374], [-13.645, 6.518, 23.472], [-11.099, 3.062, 23.472], [-16.192, 4.79, 23.472], [-21.284, 6.518, 23.472], [-18.738, 3.062, 23.472], [-23.83, 4.79, 23.472], [-13.645, 3.926, 23.472], [-11.099, 5.654, 23.472], [-16.192, 7.382, 23.472], [-21.284, 3.926, 23.472], [-18.738, 5.654, 23.472], [-23.83, 7.382, 23.472]]}, "structure_relaxed_by_DFT": {"cell_angstrom": [[0.0, 5.184, 0.0], [-15.277, 0.0, 0.0], [0.0, 0.0, 28.972]], "elements": ["O", "O", "O", "O", "O", "O", "Hf", "Hf", "Hf", "Hf", "Hf", "Hf", "O", "O", "O", "O", "O", "O", "O", "O", "O", "O", "O", "O", "Hf", "Hf", "Hf", "Hf", "Hf", "Hf", "O", "O", "O", "O", "O", "O", "O", "O", "O", "O", "O", "O", "Hf", "Hf", "Hf", "Hf", "Hf", "Hf", "O", "O", "O", "O", "O", "O", "O", "O", "O", "O", "O", "O", "Hf", "Hf", "Hf", "Hf", "Hf", "Hf", "O", "O", "O", "O", "O", "O", "Pd", "Pd", "Pd", "Pd", "Pd", "Pd", "Cu", "Cu", "Cu", "Cu", "Cu", "Cu", "Pd", "Pd", "Pd", "Pd", "Pd", "Pd", "Cu", "Cu", "Cu", "Cu", "Cu", "Cu", "Pd", "Pd", "Pd", "Pd", "Pd", "Pd", "Cu", "Cu", "Cu", "Cu", "Cu", "Cu", "Pd", "Pd", "Pd", "Pd", "Pd", "Pd", "Cu", "Cu", "Cu", "Cu", "Cu", "Cu"], "positions_angstrom": [[-8.697, 1.514, 5.5], [-3.605, 1.514, 5.5], [-13.789, 1.514, 5.5], [-6.39, 4.166, 5.854], [-1.298, 4.166, 5.854], [-11.482, 4.166, 5.854], [-9.917, 0.239, 6.414], [-4.824, 0.239, 6.414], [-15.009, 0.239, 6.414], [-7.562, 2.762, 6.657], [-2.47, 2.762, 6.657], [-12.654, 2.762, 6.657], [-6.056, 1.546, 7.155], [-0.964, 1.546, 7.155], [-11.149, 1.546, 7.155], [-9.146, 3.871, 7.583], [-4.054, 3.871, 7.583], [-14.238, 3.871, 7.583], [-8.776, 1.202, 8.057], [-3.684, 1.202, 8.057], [-13.869, 1.202, 8.057], [-6.828, 3.508, 8.587], [-1.736, 3.508, 8.587], [-11.92, 3.508, 8.587], [-5.155, 2.372, 8.974], [-0.063, 2.372, 8.974], [-10.248, 2.372, 8.974], [-8.012, 4.947, 9.362], [-2.92, 4.947, 9.362], [-13.104, 4.947, 9.362], [-6.357, 0.927, 9.732], [-1.264, 0.927, 9.732], [-11.449, 0.927, 9.732], [-9.597, 3.844, 10.377], [-4.505, 3.844, 10.377], [-14.69, 3.844, 10.377], [-9.13, 1.328, 10.677], [-4.027, 1.331, 10.673], [-14.218, 1.326, 10.688], [-7.252, 4.262, 11.239], [-2.172, 4.278, 11.238], [-12.337, 4.252, 11.221], [-5.584, 0.228, 11.616], [-0.518, 0.245, 11.624], [-10.697, 0.236, 11.611], [-8.46, 2.832, 12.005], [-3.366, 2.825, 12.024], [-13.564, 2.841, 12.014], [-6.786, 1.678, 12.351], [-1.648, 1.733, 12.366], [-11.878, 1.679, 12.386], [-9.959, 3.986, 12.924], [-4.898, 3.952, 12.953], [-15.04, 4.004, 12.933], [-9.519, 1.331, 13.396], [-4.449, 1.284, 13.356], [-14.602, 1.376, 13.433], [-7.637, 3.571, 13.876], [-2.504, 3.634, 13.836], [-12.676, 3.664, 13.827], [-6.053, 2.398, 14.238], [-0.93, 2.48, 14.294], [-11.11, 2.469, 14.243], [-8.786, 5.017, 14.616], [-3.708, 4.979, 14.626], [-13.833, 5.046, 14.622], [-7.036, 0.838, 15.028], [-2.097, 0.988, 14.937], [-12.221, 1.069, 15.112], [-4.822, 3.404, 15.46], [-15.316, 3.946, 15.437], [-10.131, 3.752, 15.436], [-12.458, 4.304, 17.135], [-24.93, 6.476, 17.088], [-14.801, 2.64, 17.082], [-19.871, 4.878, 17.194], [-17.372, 6.39, 17.092], [-22.552, 3.105, 17.193], [-14.873, 5.3, 17.2], [-12.278, 6.858, 17.028], [-17.358, 3.781, 17.238], [-22.408, 5.699, 17.013], [-19.976, 7.423, 17.088], [-25.043, 3.916, 17.281], [-13.632, 6.433, 19.153], [-11.148, 2.864, 19.147], [-16.206, 4.762, 19.247], [-21.256, 6.514, 19.151], [-18.75, 3.053, 19.199], [-23.752, 4.858, 19.164], [-13.706, 3.834, 19.201], [-11.075, 5.472, 19.079], [-16.202, 7.34, 19.17], [-21.27, 3.93, 19.185], [-18.694, 5.687, 19.199], [-23.84, 7.436, 19.197], [-12.375, 4.768, 21.215], [-25.106, 6.496, 21.215], [-14.922, 3.04, 21.215], [-20.014, 4.768, 21.215], [-17.468, 6.496, 21.215], [-22.56, 3.04, 21.215], [-14.921, 5.632, 21.215], [-12.375, 7.36, 21.215], [-17.468, 3.904, 21.215], [-22.56, 5.632, 21.215], [-20.014, 7.36, 21.215], [-25.106, 3.904, 21.215], [-13.648, 6.496, 23.312], [-11.102, 3.04, 23.312], [-16.195, 4.768, 23.312], [-21.287, 6.496, 23.312], [-18.741, 3.04, 23.312], [-23.833, 4.768, 23.312], [-13.648, 3.904, 23.313], [-11.102, 5.632, 23.313], [-16.195, 7.36, 23.313], [-21.287, 3.904, 23.313], [-18.741, 5.632, 23.313], [-23.833, 7.36, 23.313]]}, "run_times": ["search of a film's placings with PET-MAD (120 atoms): 84 s on 16 vCPUs (Intel Xeon).", "r²SCAN+rVV10 relaxation of a slab, 5 runs (48 to 120 atoms): 88 to 768 s each on 16 vCPUs (AMD EPYC).", "r²SCAN+rVV10 levels of a slab (120 atoms): 171 s on 16 vCPUs (AMD EPYC)."]}